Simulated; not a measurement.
{"formula": "(NH4)2VO(P2O7)", "space_group": "P4bm", "property": "orbital make-up of the electronic states", "method": {"name": "r²SCAN+U+rVV10 (U = 1 eV on V), with Löwdin's projections of the states", "program": "our DFT code", "known_error": "In our tests on eleven compounds of Cr to Ni, VASP's U, which acts on other orbitals than our DFT code's, gave the d states 1 to 9 points more of the valence edge, in one made the lowest empty state another band's, and moved the d states' centre up by up to 0.4 eV and the anion's p down by up to 0.6 in the five where those were compared, while another choice of orbitals often changes a share by 10 to 60% of itself."}, "notes": ["Our DFT code projects the states on free atoms' orbitals, made orthogonal by Löwdin's method, and our own script averages over energy, so counts and shares are approximate.", "A shell's centre is the mean energy of the middle 80% of its filled states, over all its element's atoms, and its marks are the means around their 10% and 90% points. Its count includes its share of the bonds, so a formally empty shell has one too.", "Energies are from the valence-band top, and states are counted down to −12 eV. A shell may have gaps between its marks, so its centre is a mean and needn't be a level. Weight in a distant band can pull a mark far out, and the centre too.", "The U lowers the filled states of the shell that it acts on and raises the empty ones, so these figures depend on its size.", "The shares of the highest filled and the lowest empty state are means over any states that are degenerate with them. Those within 0.3 eV can differ, since a flatter band nearby can outweigh that state.", "The rest of the states lies in shells that aren't named, such as most elements' outer s, or in no orbital, as between the atoms. Most metals' empty p shells aren't projected on, so their neighbours' counts and shares take in part of that weight.", "The remaining notes are on the crystal's structure and ground state.", "r²SCAN+U+rVV10 can choose the wrong magnetic order, or give one to a crystal that really has none.", "A U can give moments to a compound with one d electron that really has none, as it does the metal SrVO₃, and VO₂, whose ions really pair."], "caution": "Some of these results are doubtful; see the notes after them.", "values": {"filled_shells": {"N 2p": {"electrons_per_atom": 4.2, "centre_eV": -8.19, "lower_mark_eV": -8.8, "upper_mark_eV": -5.6}, "H 1s": {"electrons_per_atom": 0.5, "centre_eV": -8.37, "lower_mark_eV": -8.9, "upper_mark_eV": -7.6}, "V 3d": {"electrons_per_atom": 3.0, "centre_eV": -3.4, "lower_mark_eV": -6.7, "upper_mark_eV": -0.1}, "P 3p": {"electrons_per_atom": 1.1, "centre_eV": -6.71, "lower_mark_eV": -10.5, "upper_mark_eV": -3.8}, "O 2p": {"electrons_per_atom": 5.0, "centre_eV": -4.24, "lower_mark_eV": -7.9, "upper_mark_eV": -2.2}}, "shares_within_0.3_eV_of_the_valence_band_top_percent": {"V 3d": 74, "O 2p": 23, "P 3p": 1, "the rest": 2}, "shares_within_0.3_eV_of_the_conduction_band_bottom_percent": {"V 3d": 69, "O 2p": 25, "H 1s": 1, "the rest": 5}, "shares_of_the_highest_filled_state_percent": {"V 3d": 70, "O 2p": 27, "P 3p": 1, "the rest": 1}, "shares_of_the_lowest_empty_state_percent": {"V 3d": 69, "O 2p": 24, "the rest": 6}}, "structure": {"cell": {"a": 8.354, "c": 5.569}, "sites": [["N", "4c", 0.1687, 0.6687, 0], ["H", "4c", 0.1841, 0.6841, 0.1796], ["H", "4c", 0.2457, 0.7457, -0.0909], ["H", "8d", 0.0524, 0.6911, 0.9506], ["V", "2a", 0, 0, 0.4861], ["P", "4c", 0.3714, 0.8714, 0.4971], ["O", "2a", 0, 0, 0.7709], ["O", "2b", 0.5, 0, 0.3991], ["O", "4c", 0.3715, 0.8715, 0.7668], ["O", "8d", 0.076, 0.214, 0.3834]], "relaxed_in": "r²SCAN+U+rVV10 (U = 1 eV on V)", "starting_structure": "a calculated one from the Materials Project"}, "ground_state": {"method": "r²SCAN+U+rVV10", "program": "our DFT code", "energy_above_hull_meV_per_atom": 14, "magnetic_order": "antiferromagnetic"}, "notes_on_the_results": {"notes": ["What a shell has below the lowest energy that is counted, as in the 2s bands of N, O and F, is left out, so its count can be short. That limit may run through a band here, so the marks and centres of P 3p may depend on it.", "The remaining notes are on the crystal's structure and ground state.", "The electrons with a U may settle in several states, and this is the lowest that a search found in this cell."]}, "run_times": {"this_property": ["Our DFT code, r²SCAN+U+rVV10 single point with density of states (42 atoms, 45 k-points, 490-point k-mesh for the density of states, spin-polarised): 2.8 min on 16 vCPUs (AMD EPYC)."]}}